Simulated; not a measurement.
{"formula": "BaTaO2N", "space_group": "P4mm", "property": "elastic stiffness", "method": {"name": "r²SCAN, from the stresses under strains of about 1% with the atoms relaxed, at 0 K", "program": "dft", "known_error": "In our tests of r²SCAN on semiconductors and insulators without moments, the bulk modulus was typically 6% from the measured one (167 crystals), and the shear modulus 4%, mostly too high (57)."}, "notes": ["The constants are the independent ones, in Voigt's notation, with x along a and y in the plane of a and b.", "The first three moduli are a polycrystal's, as Hill's means of Reuss's and Voigt's bounds, and they give the sound speeds and the Debye temperature. The hydrostatic bulk modulus is a single crystal's, in the limit of zero pressure. The minimum conductivity is Cahill's estimate of what vibrations alone would carry in the same solid fully disordered, at high temperature, and isn't the crystal's.", "An elastically stable crystal can still have unstable vibrations.", "The values leave out spin–orbit coupling.", "The remaining notes are on the crystal's structure and ground state.", "The gap in r²SCAN is typically 20 to 30% too narrow, by our tests."], "caution": "Some of these results are doubtful; see the notes after them.", "structure": {"cell": {"a": 4.056, "c": 4.333}, "sites": [["Ba", "1a", 0, 0, 0], ["Ta", "1b", 0.5, 0.5, 0.4823], ["O", "2c", 0.5, 0, 0.5399], ["N", "1b", 0.5, 0.5, 0.057]], "relaxed_in": "r²SCAN", "starting_structure": "a calculated one from the Open Quantum Materials Database"}, "values": {"bulk_modulus_GPa": 129, "shear_modulus_GPa": 86.5, "young_modulus_GPa": 212, "poisson_ratio": 0.23, "elastically_stable": true, "elastic_constants_GPa": {"C11": 345, "C12": 115, "C13": 92.0, "C33": 104, "C44": 103, "C66": 119}, "density_g_per_cm3": 8.48, "hydrostatic_bulk_modulus_GPa": 103, "bulk_modulus_bounds_GPa": [103, 155], "shear_modulus_bounds_GPa": [75.1, 97.9], "universal_anisotropy_index": 2.0, "bulk_over_shear_modulus": 1.49, "young_moduli_along_x_y_z_GPa": [259, 259, 67.3], "linear_compressibilities_along_x_y_z_per_TPa": [0.39, 0.39, 8.91], "longitudinal_sound_speed_km_per_s": 5.36, "transverse_sound_speed_km_per_s": 3.19, "mean_sound_speed_km_per_s": 3.54, "debye_temperature_K": 434, "minimum_lattice_thermal_conductivity_W_per_m_K": 1.1}, "ground_state": {"method": "r²SCAN", "program": "dft", "energy_above_hull_meV_per_atom": 48, "magnetic_order": "none"}, "notes_on_the_results": {"notes": ["The crystal is so anisotropic that its polycrystal's bulk modulus, and what follows from that, is only a rough guide.", "The remaining notes are on the crystal's structure and ground state.", "The crystal lies 48 meV per atom above another structure of this formula, one from our own calculations in space group P3_121."]}, "run_times": {"this_property": ["r²SCAN relaxation in a fixed cell for the elastic constants, 4 runs (5 atoms, 250 k-points, 5 steps): 14 to 15 s each on 4 vCPUs (AMD EPYC), summing to 58 s."]}}